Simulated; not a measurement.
{"property": "how strain changes a hop's barrier", "host": "β-Si3N4", "formula": "Si3N4", "defect": "O on a site of N paired with a vacancy of N", "symbol": "O_N–v_N", "method": "Plane-wave PAW DFT, in a supercell of 168 sites with one k-point away from Γ, Gaussian smearing of 0.01 eV and no symmetry, at 0 K and without vibrations, dispersion or spin–orbit coupling. The starts are the lowest form and the highest saddle of the lowest path for long-range travel that a search with elastic bands had found in r²SCAN, without strain and with an older build. That path keeps the vacancy within 4.3 Å of the guest. r²SCAN relaxed the atoms to 0.005 eV/Å without strain, and to 0.01 at each strain of the series. The saddle, to twice those forces, came from a minimum-mode search that tested its curvature and order once but not its ends, and was mostly followed by relaxations across that mode and our own Newton steps along it. HSE06, PBEsol and DD-r²SCAN each moved the atoms again, without strain. Each method has its own lattice and elastic constants, and its cutoff's middle is 570 eV in r²SCAN, 510 eV in HSE06, 510 eV in PBEsol and 570 eV in DD-r²SCAN. DD-r²SCAN is a dielectric-dependent global hybrid on r²SCAN, whose 24.8% of exact exchange is the inverse of r²SCAN's optical permittivity. Each relaxed cell was searched for lower electronic states. A strained one starts from the unstrained structure and magnetic order, so another form may come lower under strain. Dipoles come from the stress less the perfect supercell's, averaged over the defect's own symmetry. Charged formation energies have Kumagai and Oba's correction, with r²SCAN's static permittivity and its slope in the strain. Their dipoles take the band edge's own slope, in place of the program's estimated offset. A barrier is a plain difference of energies.", "known_error": "This kind missed its check against measurements. The main methods missed five measured migration volumes, all small, by 93% of their mean size on average. Only one was in a host with a gap, germanium, where r²SCAN has the right sign but over twice the size. No saddle's anisotropy was checked. A migration volume can depend on the supercell's size, mostly in oxides and Ge. In r²SCAN a larger supercell changed 13 of 77 migration volumes by over 10% and 0.5 Å³, with a median of 19% among those. Ten of them were among the 32 in oxides, and two among the five in Ge.", "definitions": "Strain and stress are positive in tension. The conventional cell's a lies along x and its b in the plane of x and y, and tensors are listed as xx, yy, zz, yz, xz and xy. The elastic dipole is minus the formation energy's slope in the strain, with the atoms' chemical potentials fixed. The relaxation volume is that energy's slope in the pressure, where 1 Å³ is 6.24 meV/GPa. It's the crystal's change of volume at a fixed number of sites. An atom's listed neighbours are only its nearest, and may leave out bonds that are over about a tenth longer. So these volumes and the series leave out the new site that a vacancy's atom may take elsewhere, which its formation volume and enthalpy would include. A charged defect's values depend on where its electrons go, and have the Fermi level tied to the valence band's top unless they name the conduction band. Where a strain splits either edge, dipoles and slopes take its mean. The barrier is the saddle's energy over the lowest form's, which needn't lie beside it, and leaves out the defect's formation. The migration dipole is the saddle's less the mean over the lowest form's orientations, and a positive migration volume means that pressure raises the barrier. Under biaxial strain the crystal is a film on the named plane with a free face, and under uniaxial stress a bar along the named direction with free sides, both by linear elasticity. Slopes are for the printed orientation under each equivalent plane or direction. The series takes at each sign the one that lowers the energy most, as if the defect could turn, and does so for the form and the saddle separately, so it gives the easiest copy of this hop, which needn't be enough for long-range travel. The barrier's slopes hold only while a strain splits the lowest form's orientations by less than kT.", "notes": ["Another saddle on the path lay within 0.15 eV of this one, and could become the highest under strain.", "Another form lay within 0.15 eV of the lowest, and could fall below it under strain.", "At the charge +2: In the search this pair lay above its separated parts at every Fermi level, so it isn't bound, and would last only while they can't move.", "This charge needn't be the stable one at a given Fermi level.", "Without strain, one such path runs only along one line, or any equivalent one, and the search found none as low that spreads further.", "PBEsol has no value for the saddle, since its spin was shared out differently.", "In r²SCAN the search for lower electronic states lowered the saddle by 0.11 eV, and the values are for that lower state.", "At a volume change of -1.5% in r²SCAN, the saddle may have changed its form, as its energy is 24 meV higher than the stresses account for.", "At a biaxial strain of -1% in r²SCAN, the saddle may have changed its form, as its energy is 22 meV higher than the stresses account for.", "At a uniaxial strain of -1% in r²SCAN, the saddle may have changed its form, as an atom moved 0.16 Å and its energy is 34 meV higher than the stresses account for."], "host_crystal": {"space_group": "P6_3/m", "a_b_c_Å": {"r²SCAN": [7.605, 7.605, 2.906], "HSE06": [7.598, 7.598, 2.903], "PBEsol": [7.624, 7.624, 2.91], "DD-r²SCAN": [7.566, 7.566, 2.892]}, "volume_per_atom_Å3": {"r²SCAN": 10.4, "HSE06": 10.36, "PBEsol": 10.46, "DD-r²SCAN": 10.24}, "bulk_modulus_GPa": {"r²SCAN": 254, "HSE06": 257, "PBEsol": 241, "DD-r²SCAN": 269}, "elastic_constants_in_r²SCAN_GPa": {"C11": 436, "C12": 197, "C13": 113, "C33": 569, "C44": 109, "C66": 120}, "band_gap_eV": {"r²SCAN": 4.99, "HSE06": 5.78, "PBEsol": 4.18, "DD-r²SCAN": 7.01}, "gap_under_pressure_meV_per_GPa": {"r²SCAN": 14.4, "HSE06": 13.8, "PBEsol": 13.3, "DD-r²SCAN": 14.1}}, "lowest_form": {"charge": 2, "net_spin_μB": 0, "structure_in_r²SCAN": {"point_group_within_0.1_Å": "1", "in_words": "One O has 3 Si at 1.78 to 1.84 Å, and lies on a site of N, which in the perfect crystal has 3 neighbours at a mean 1.73 Å. One Si lies between the sites, with 3 N at 1.68 to 1.70 Å and 1 N at 1.94 Å. A site of Si, which in the perfect crystal has 4 neighbours at a mean 1.73 Å, is empty, with 3 N at 1.75 to 1.80 Å from its middle. A site of N, which in the perfect crystal has 3 neighbours at a mean 1.74 Å, is empty, with 2 Si at 1.58 to 1.66 Å from its middle.", "nearest_atoms_Å": ["Si 2.00 -0.61 0.36", "O -2.83 0.28 -1.08", "Si -1.14 1.00 -0.93", "Si -1.24 0.99 1.70", "N 1.03 -1.99 0.35", "N 2.08 0.29 -1.08", "N 2.09 0.29 1.79", "Si -3.02 -1.48 -1.09", "Si -4.25 1.37 -1.10", "N 3.58 -1.73 0.36"]}, "Bader_charges_and_volumes_in_r²SCAN": "O -1.73 e and 12.5 Å³; Si +3.18 e and 3.3 Å³; the perfect host's N -2.41 e and 15.9 Å³; the perfect host's Si +3.22 e and 3.1 Å³", "elastic_dipole_eV": {"r²SCAN": [-4.3, 8.4, -15.0, -0.1, 0.2, 2.0], "HSE06": [-4.2, 8.2, -15.8, -0.2, 0.2, 2.1], "PBEsol": [-4.2, 7.0, -14.1, -0.1, 0.2, 2.1], "DD-r²SCAN": [-4.6, 8.5, -16.5, -0.2, 0.2, 2.1]}, "relaxation_volume_Å3": {"r²SCAN": -2.0, "HSE06": -2.2, "PBEsol": -2.3, "DD-r²SCAN": -2.2}, "relaxation_volume_with_the_Fermi_level_at_the_conduction_band_Å3": {"r²SCAN": 2.6, "HSE06": 2.2, "PBEsol": 2.0, "DD-r²SCAN": 2.3}}, "saddle": {"charge": 2, "net_spin_μB": 0, "structure_in_r²SCAN": {"point_group_within_0.1_Å": "1", "in_words": "One O has 3 Si at 1.75 to 1.82 Å, and lies on a site of N, which in the perfect crystal has 3 neighbours at a mean 1.73 Å. One N lies between the sites, with 2 Si at 1.68 to 1.80 Å and 1 Si at 1.97 Å. A site of N, which in the perfect crystal has 3 neighbours at a mean 1.74 Å, is empty, with 2 Si at 1.73 to 1.80 Å and 1 Si at 2.35 Å from its middle. A site of N, which in the perfect crystal has 3 neighbours at a mean 1.74 Å, is empty, with 1 Si at 1.53 Å and 2 Si at 1.83 to 1.92 Å from its middle. The host's other largest moves are Si by 0.62 Å. The largest moments, in μB, are -0.38 on Si, 0.19 on Si and 0.19 on Si.", "nearest_atoms_Å": ["O -0.18 1.80 0.68", "N 0.04 -0.62 -0.55", "Si -0.92 0.17 0.57", "Si 1.93 -1.11 -0.88", "Si -1.55 2.89 0.66", "Si 2.15 -1.16 2.16", "Si -0.10 0.00 -2.24", "Si 1.52 2.44 0.66", "Si -2.70 -1.58 -0.73"]}, "Bader_charges_and_volumes_in_r²SCAN": "O -1.73 e and 12.5 Å³; N -2.18 e and 17.9 Å³", "elastic_dipole_eV": {"r²SCAN": [-3.7, 5.1, 3.2, 0.5, -3.6, -0.5], "HSE06": [-5.4, 5.3, 2.3, 0.2, -3.1, -0.2], "DD-r²SCAN": [-6.7, 6.0, 1.4, 0.0, -3.0, 0.4]}, "relaxation_volume_Å3": {"r²SCAN": 0.9, "HSE06": 0.4, "DD-r²SCAN": 0.1}, "relaxation_volume_with_the_Fermi_level_at_the_conduction_band_Å3": {"r²SCAN": 5.5, "HSE06": 4.9, "DD-r²SCAN": 4.6}}, "hop": {"largest_moves_between_its_ends": "N by (2.4, -0.2, 1.4) Å, Si by (0.8, -0.5, -0.2) Å and Si by (-0.7, -0.4, 0.0) Å", "barrier_eV": {"r²SCAN": 4.82, "HSE06": 5.04, "DD-r²SCAN": 5.14}, "migration_dipole_eV": {"r²SCAN": [-5.8, 3.1, 18.2, 0.5, -3.6, -0.5], "HSE06": [-7.4, 3.3, 18.1, 0.2, -3.1, -0.2], "DD-r²SCAN": [-8.7, 4.1, 18.0, 0.0, -3.0, 0.4]}, "migration_volume_Å3": {"r²SCAN": 2.9, "HSE06": 2.6, "DD-r²SCAN": 2.3}, "slopes_of_the_barrier": {"meV_per_%_of_biaxial_strain": {"(0 0 1)": {"r²SCAN": 100, "HSE06": 114, "DD-r²SCAN": 119}}, "meV_per_%_of_strain_under_uniaxial_stress": {"[1 0 0]": {"r²SCAN": 92, "HSE06": 109, "DD-r²SCAN": 125}, "[1 1 0]": {"r²SCAN": 4, "HSE06": -3, "DD-r²SCAN": -16}, "[0 1 0]": {"r²SCAN": -9, "HSE06": -8, "DD-r²SCAN": -6}}}, "classical_rates_with_an_assumed_prefactor_of_1e13_per_s": {"at_400_°C": {"log10_of_hops_per_s": {"r²SCAN": -23.1, "HSE06": -24.7, "DD-r²SCAN": -25.5}, "factor_at_1_GPa_of_pressure": {"r²SCAN": 0.73, "HSE06": 0.75, "DD-r²SCAN": 0.78}, "range_of_the_methods_in_decades": 2.4}, "at_1000_°C": {"log10_of_hops_per_s": {"r²SCAN": -6.1, "HSE06": -6.9, "DD-r²SCAN": -7.4}, "factor_at_1_GPa_of_pressure": {"r²SCAN": 0.85, "HSE06": 0.86, "DD-r²SCAN": 0.87}, "range_of_the_methods_in_decades": 1.3}}}, "agreement_of_the_methods": "Each of the defect's volumes and slopes has 3 to 4 methods. Of the 9 that aren't close to zero, they differ on the sign of 1 (the uniaxial slope for the barrier on [1 1 0]), and their range is a median 23% of the largest size.", "series_in_r²SCAN": {"hydrostatic_pressure": {"volume_change_%": [-1.5, 0.0, 1.5], "pressure_GPa": [3.93, 0.0, -3.69], "lowest_form": {"mean_distance_from_O_to_its_3_nearest_Si_Å": [1.789, 1.8, 1.81], "mean_distance_from_an_empty_site_of_N_to_its_neighbours_less_any_that_has_left_its_site_Å": [1.601, 1.621, 1.641]}, "saddle": {"mean_distance_from_O_to_its_3_nearest_Si_Å": [1.781, 1.785, 1.794], "mean_distance_from_an_empty_site_of_N_to_its_neighbours_less_any_that_has_left_its_site_Å": [1.837, 1.86, 1.877]}, "barrier_eV": [4.918, 4.822, 4.751]}, "biaxial_strain_on_(0 0 1)": {"strain_%": [-2.0, -1.0, 0.0, 1.0, 2.0], "stress_GPa": [-12.22, -6.0, 0.0, 5.76, 11.26], "volume_change_per_unit_strain": 1.6, "lowest_form": {"mean_distance_from_O_to_its_3_nearest_Si_Å": [1.769, 1.784, 1.8, 1.816, 1.833], "mean_distance_from_an_empty_site_of_N_to_its_neighbours_less_any_that_has_left_its_site_Å": [1.588, 1.605, 1.621, 1.637, 1.652]}, "saddle": {"mean_distance_from_O_to_its_3_nearest_Si_Å": [1.761, 1.776, 1.785, 1.802, 1.821], "mean_distance_from_an_empty_site_of_N_to_its_neighbours_less_any_that_has_left_its_site_Å": [1.824, 1.839, 1.86, 1.874, 1.891]}, "barrier_eV": [4.639, 4.743, 4.822, 4.912, 4.977]}, "uniaxial_stress_along_[1 0 0]_unless_another_is_named": {"strain_%": [-1.0, 0.0, 1.0], "stress_GPa": [-3.38, 0.0, 3.43], "volume_change_per_unit_strain": 0.46, "lowest_form": {"direction": ["[1 0 0]", null, "[1 1 0]"], "mean_distance_from_O_to_its_3_nearest_Si_Å": [1.796, 1.8, 1.805], "mean_distance_from_an_empty_site_of_N_to_its_neighbours_less_any_that_has_left_its_site_Å": [1.614, 1.621, 1.619]}, "saddle": {"direction": ["[1 0 0]", null, "[0 1 0]"], "mean_distance_from_O_to_its_3_nearest_Si_Å": [1.785, 1.785, 1.787], "mean_distance_from_an_empty_site_of_N_to_its_neighbours_less_any_that_has_left_its_site_Å": [1.846, 1.86, 1.863]}, "barrier_eV": [4.86, 4.822, 4.878]}}, "run_times": ["r²SCAN relaxation and search for lower states of the perfect supercell, in the DFT code (168 atoms): 95 s on 8 vCPUs (AMD EPYC).", "r²SCAN relaxation and search for lower states, in the DFT code (167 atoms): 100 s on 8 vCPUs (AMD EPYC).", "r²SCAN relaxations and searches for lower states under strain of the perfect supercell, in the DFT code, 5 runs (168 atoms): 158 to 314 s each on 8 vCPUs (AMD EPYC).", "r²SCAN relaxations and searches for lower states under strain, in the DFT code (167 atoms): 590 s on 8 vCPUs (AMD EPYC).", "r²SCAN saddle search and search for lower states, in the DFT code (167 atoms): 874 s on 8 vCPUs (AMD EPYC).", "r²SCAN saddle searches and searches for lower states under strain, in the DFT code (167 atoms): 9,944 s on 8 vCPUs (AMD EPYC).", "HSE06 relaxation and search for lower states of the perfect supercell, in the DFT code (168 atoms): 25 s on one H200.", "HSE06 relaxation and search for lower states, in the DFT code (167 atoms): 25 s on one H200.", "HSE06 saddle search and search for lower states, in the DFT code (167 atoms): 106 s on one H200.", "PBEsol relaxation and search for lower states of the perfect supercell, in the DFT code (168 atoms): 61 s on 8 vCPUs (AMD EPYC).", "PBEsol relaxation and search for lower states, in the DFT code (167 atoms): 76 s on 8 vCPUs (AMD EPYC).", "PBEsol saddle search and search for lower states, in the DFT code (167 atoms): 436 s on 8 vCPUs (AMD EPYC).", "DD-r²SCAN relaxation and search for lower states of the perfect supercell, in the DFT code (168 atoms): 33 s on one H100.", "DD-r²SCAN relaxation and search for lower states, in the DFT code (167 atoms): 32 s on one H200.", "DD-r²SCAN saddle search and search for lower states, in the DFT code (167 atoms): 184 s on one H200."]}